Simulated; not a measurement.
{"formula": "Sr2MgIn4Ga3", "space_group": "P-4m2", "property": "relaxed structure and formation energy", "method": {"name": "r²SCAN", "program": "dft", "known_error": "On alloys and other crystals with few anions or none in our tests, it missed measured formation enthalpies by 0.05 eV per atom and volumes by 1.5% on average. Its competing phases and elements may have used any of our builds. Put on one zero, their energies agreed within 0.13 meV per atom in nine of ten, but about one magnetic run in fifty ended in another state."}, "notes": ["A learned potential took the relaxation's first steps, and DFT finished it. No distortion of lower symmetry was looked for, except any that an order of spins or orbitals brings, so the crystal may be unstable against one.", "The hull is built from a list of measured and predicted phases of these elements, in the same method. Most of those were relaxed by a learned potential and then loosely by DFT, which in a few left the potential's cell as it was.", "The states at the Fermi level are averaged over about 0.1 eV.", "A label such as In1 counts that element's sites, in the structure's order.", "Our list of phases has no other structure of this formula, so none was compared."], "values": {"formation_energy_eV_per_atom": -0.416, "energy_above_hull_meV_per_atom": 37, "cohesive_energy_eV_per_atom": 2.76, "band_gap_eV": 0.0, "states_at_fermi_level_per_eV_per_atom": 0.23, "unenhanced_sommerfeld_coefficient_mJ_per_K2_per_mol_of_atoms": 0.53, "density_g_per_cm3": 5.67, "volume_Å3_per_atom": 25.42, "magnetic_order": "none", "dimensions_of_bonding": 3, "is_polar": false, "nearest_neighbours_Å": {"In–Ga": 2.66, "Mg–In": 2.84, "Sr–Ga": 3.52}, "neighbours": {"Sr": "6 Ga (4 at 3.52 and 2 at 3.82 Å), 8 In (4 at 3.56 and 4 at 3.69 Å) and 2 Mg at 3.82 Å", "Mg": "4 In at 2.84 Å, 4 Ga at 3.28 Å and 4 Sr at 3.82 Å [distorted cuboctahedron]", "In1 and In2": "4 Ga at 2.82 Å, 4 In at 3.28 Å and 4 Sr at 3.69 Å [distorted cuboctahedron]", "In3": "3 Ga (1 at 2.66 and 2 at 2.84 Å), 2 Mg at 2.84 Å and 4 Sr at 3.56 Å", "Ga1": "4 In at 2.84 Å, 4 Mg at 3.28 Å and 4 Sr at 3.82 Å [distorted cuboctahedron]", "Ga2": "5 In (1 at 2.66 and 4 at 2.82 Å) and 4 Sr at 3.52 Å"}, "lowest_mixture_of_other_formulas": [{"formula": "SrMgIn3", "space_group": "I-4m2", "share_of_atoms": 0.5, "formation_energy_eV_per_atom": -0.444, "structure_is_from": "the Materials Project"}, {"formula": "SrGa4", "space_group": "I4/mmm", "share_of_atoms": 0.375, "formation_energy_eV_per_atom": -0.479, "structure_is_from": "the Materials Project"}, {"formula": "SrIn4", "space_group": "I4/mmm", "share_of_atoms": 0.125, "formation_energy_eV_per_atom": -0.407, "structure_is_from": "the Materials Project"}], "energy_above_that_mixture_meV_per_atom": 37}, "structure": {"cell": {"a": 4.639, "c": 11.812}, "sites": [["Sr", "2g", 0, 0.5, 0.2566], ["Mg", "1a", 0, 0, 0], ["In", "1c", 0.5, 0.5, 0.5], ["In", "1d", 0, 0, 0.5], ["In", "2g", 0, 0.5, 0.8607], ["Ga", "1b", 0.5, 0.5, 0], ["Ga", "2g", 0, 0.5, 0.6358]], "relaxed_in": "r²SCAN", "before_relaxation": {"source": "a calculated one from the Alexandria database", "space_group": "P-4m2", "cell": {"a": 4.657, "c": 12.126}, "sites": [["Sr", "2g", 0, 0.5, 0.2552], ["Mg", "1a", 0, 0, 0], ["In", "1c", 0.5, 0.5, 0.5], ["In", "1d", 0, 0, 0.5], ["In", "2g", 0, 0.5, 0.8605], ["Ga", "1b", 0.5, 0.5, 0], ["Ga", "2g", 0, 0.5, 0.6379]]}}, "notes_on_the_results": {"notes": ["The formation energy is relative to fcc Sr (ferromagnetic in r²SCAN, unlike the real metal; the moments lower that metal by about 8 meV per Sr atom), hcp Mg, tetragonal In and α-Ga.", "No moments survive from a start with parallel spins."]}, "run_times": {"relaxation_and_ground_state": ["The learned potential PET-MAD, first guess at the structure, which DFT may not use (10 atoms): 10 s on 4 vCPUs (Intel Xeon).", "r²SCAN single point, 4 runs (10 atoms): from 11 s (128 k-points, light settings) to 25 s (384 k-points) on 4 vCPUs (AMD EPYC), summing to 70 s.", "r²SCAN relaxation (10 atoms, 144 k-points, 5 steps): 32 s on 4 vCPUs (AMD EPYC).", "r²SCAN relaxation (10 atoms, 384 k-points, 5 steps): 17 s on 16 vCPUs (AMD EPYC).", "r²SCAN single point with band energies (10 atoms, 196 k-points, bands at 101 k-points): 15 s on 16 vCPUs (AMD EPYC).", "Together these used 16 vCPU-minutes."]}}